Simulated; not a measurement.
{"formula": "EuInF6", "space_group": "Fm-3m", "property": "relaxed structure and formation energy", "method": {"name": "r²SCAN", "program": "dft", "known_error": "On oxides and halides in our tests, it missed measured formation enthalpies by 0.07 eV per atom and volumes by 1% on average. Its competing phases and elements may have used any of our builds. Put on one zero, their energies agreed within 0.13 meV per atom in nine of ten, but about one magnetic run in fifty ended in another state."}, "notes": ["A learned potential took the relaxation's first steps, and DFT finished it. No distortion of lower symmetry was looked for, except any that an order of spins or orbitals brings, so the crystal may be unstable against one.", "The hull is built from a list of measured and predicted phases of these elements, in the same method. Most of those were relaxed by a learned potential and then loosely by DFT, which in a few left the potential's cell as it was.", "Our list of phases has no other structure of this formula, so none was compared.", "r²SCAN puts Eu's filled 4f levels too high, which narrows the gap of a compound of divalent Eu or closes it, and its volume can be 5% too small. It also binds trivalent Eu too weakly, by about 0.6 eV for each Eu atom beyond its usual error, in our test against measurement.", "Beside the open 4f shell of trivalent Ce, Eu or Yb, the gap in r²SCAN usually opens at the 4f levels, and was 4 to 8 times too narrow in our tests on five oxides.", "r²SCAN can choose the wrong magnetic order, or give one to a crystal that really has none."], "caution": "Some of these results are doubtful; see the notes after them.", "values": {"formation_energy_eV_per_atom": -3.331, "energy_above_hull_meV_per_atom": 68, "cohesive_energy_eV_per_atom": 4.56, "band_gap_eV": 0.84, "gap_is_direct": false, "least_direct_gap_eV": 0.86, "density_g_per_cm3": 3.97, "volume_Å3_per_atom": 19.91, "magnetic_order": "ferromagnetic", "kind_of_order_is_decided_in_this_method": false, "net_moment_μB_per_formula_unit": 6.0, "dimensions_of_bonding": 3, "is_polar": false, "nearest_neighbours_Å": {"In–F": 2.07, "Eu–F": 2.23}, "neighbours": {"Eu": "6 F at 2.23 Å [EuF₆ octahedron]", "In": "6 F at 2.07 Å [InF₆ octahedron]", "F": "1 In at 2.07 Å and 1 Eu at 2.23 Å"}, "lowest_mixture_of_other_formulas": [{"formula": "EuF3", "space_group": "P6_3cm", "share_of_atoms": 0.5, "formation_energy_eV_per_atom": -3.995, "structure_is_by_analogy": true}, {"formula": "InF3", "space_group": "R-3c", "share_of_atoms": 0.5, "formation_energy_eV_per_atom": -2.804, "structure_is_from": "the Materials Project"}], "energy_above_that_mixture_meV_per_atom": 68}, "structure": {"cell": {"a": 8.604}, "sites": [["Eu", "4a", 0, 0, 0], ["In", "4b", 0.5, 0.5, 0.5], ["F", "24e", 0.2589, 0, 0]], "relaxed_in": "r²SCAN", "before_relaxation": {"source": "a calculated one from the Alexandria database", "space_group": "Fm-3m", "cell": {"a": 8.693}, "sites": [["Eu", "4a", 0, 0, 0], ["In", "4b", 0.5, 0.5, 0.5], ["F", "24e", 0.2585, 0, 0]]}}, "notes_on_the_results": {"notes": ["The lowest orders that were compared lie within 1 meV per magnetic atom of each other, so in this method the crystal would order only below about 10 K, if at all, unless other pairs of spins couple more strongly.", "Through its 6 F, Eu shares corners with 6 In. Through its 6 F, In shares corners with 6 Eu.", "The formation energy is relative to distorted bcc Eu (antiferromagnetic in r²SCAN), tetragonal In and F₂ molecules.", "The EuF₃ in the mixture lies 3 meV per atom below a measured form, which is in space group Pnma (COD 1532444).", "Its Eu has a moment of about 6 μB, which marks it as trivalent, or nearly so. The real trivalent ion has no moment in its ground state, since its orbital moment, which is left out here, cancels its spin. r²SCAN also puts its one empty majority-spin 4f level at or just above the Fermi level, which closes any real gap or makes it far too narrow.", "The magnetic order is undecided, since the lowest states are too close to rank with confidence.", "The gap depends on the order: in r²SCAN and on the same k-points, another state, with opposed spins and no net moment, has a gap that is 0.07 eV wider.", "A distortion to a lower symmetry strains the crystal by up to 1.6% and shifts atoms by up to 0.02 Å, which is averaged out in the structure that is given.", "Both edges of the gap belong to the majority spin. The least direct gap within one spin lies at L."]}, "run_times": {"relaxation_and_ground_state": ["The learned potential PET-OMat, first guess at the structure, which DFT may not use (8 atoms): 9 s on 4 vCPUs (AMD EPYC).", "r²SCAN single point, 11 runs (spin-polarised): from 9 s (8 atoms, 4×4×4 k-mesh) to 2.0 min (16 atoms, 108 k-points) on 4 vCPUs (Intel Xeon), summing to 5.9 min.", "r²SCAN relaxation (8 atoms, 6×6×6 k-mesh, spin-polarised, 4 steps): 74 s on 4 vCPUs (Intel Xeon).", "r²SCAN relaxation (16 atoms, 64 k-points, spin-polarised, 5 steps): 45 s on 16 vCPUs (Intel Xeon).", "r²SCAN single point, 6 runs (spin-polarised): from 14 s (8 atoms, 4×4×4 k-mesh, light settings) to 31 s (16 atoms, 32 k-points, light settings) on 4 vCPUs (Intel Xeon), summing to 2.4 min.", "r²SCAN single point (16 atoms, 108 k-points, spin-polarised): 9 s on 16 vCPUs (Intel Xeon).", "r²SCAN relaxation (8 atoms, 5×5×5 k-mesh, spin-polarised, 5 steps): 9 s on 16 vCPUs (Intel Xeon).", "r²SCAN single point with band energies (8 atoms, 6×6×6 k-mesh, bands at 101 k-points, spin-polarised): 9 s on 16 vCPUs (Intel Xeon).", "r²SCAN single point with band energies (8 atoms, 6×6×6 k-mesh, bands at 27 k-points, spin-polarised): 19 s on 4 vCPUs (Intel Xeon).", "Together these used 59 vCPU-minutes."]}}